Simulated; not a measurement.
{"formula": "La2MgAg3Zn4", "space_group": "P-4m2", "property": "relaxed structure and formation energy", "method": {"name": "r²SCAN", "program": "dft", "known_error": "On alloys and other crystals with few anions or none in our tests, it missed measured formation enthalpies by 0.05 eV per atom and volumes by 1.5% on average. Its competing phases and elements may have used any of our builds. Put on one zero, their energies agreed within 0.13 meV per atom in nine of ten, but about one magnetic run in fifty ended in another state."}, "notes": ["A learned potential took the relaxation's first steps, and DFT finished it. No distortion of lower symmetry was looked for, except any that an order of spins or orbitals brings, so the crystal may be unstable against one.", "The hull is built from a list of measured and predicted phases of these elements, in the same method. Most of those were relaxed by a learned potential and then loosely by DFT, which in a few left the potential's cell as it was.", "In our tests the cohesive energies of 22 transition metals missed by 0.4 eV per atom on average, and a compound carries its elements' errors in proportion.", "The states at the Fermi level are averaged over about 0.1 eV.", "A label such as Ag1 counts that element's sites, in the structure's order.", "The formation energy is relative to double hcp La, hcp Mg, fcc Ag and hcp Zn.", "Our list of phases has no other structure of this formula, so none was compared."], "structure": {"cell": {"a": 4.25, "c": 11.809}, "sites": [["La", "2g", 0, 0.5, 0.2593], ["Mg", "1a", 0, 0, 0], ["Ag", "1b", 0.5, 0.5, 0], ["Ag", "2g", 0, 0.5, 0.6327], ["Zn", "1c", 0.5, 0.5, 0.5], ["Zn", "1d", 0, 0, 0.5], ["Zn", "2g", 0, 0.5, 0.855]], "relaxed_in": "r²SCAN", "before_relaxation": {"source": "a calculated one from the Alexandria database", "space_group": "P-4m2", "cell": {"a": 4.251, "c": 12.044}, "sites": [["La", "2g", 0, 0.5, 0.2572], ["Mg", "1a", 0, 0, 0], ["Ag", "1b", 0.5, 0.5, 0], ["Ag", "2g", 0, 0.5, 0.6358], ["Zn", "1c", 0.5, 0.5, 0.5], ["Zn", "1d", 0, 0, 0.5], ["Zn", "2g", 0, 0.5, 0.855]]}}, "values": {"formation_energy_eV_per_atom": -0.254, "energy_above_hull_meV_per_atom": 73, "cohesive_energy_eV_per_atom": 2.66, "band_gap_eV": 0.0, "states_at_fermi_level_per_eV_per_atom": 0.65, "unenhanced_sommerfeld_coefficient_mJ_per_K2_per_mol_of_atoms": 1.52, "density_g_per_cm3": 6.91, "volume_Å3_per_atom": 21.33, "magnetic_order": "none", "dimensions_of_bonding": 3, "is_polar": false, "nearest_neighbours_Å": {"Ag–Zn": 2.62, "Mg–Zn": 2.73, "La–Ag": 3.26}, "neighbours": {"La": "6 Ag (4 at 3.26 and 2 at 3.73 Å), 8 Zn (4 at 3.29 and 4 at 3.55 Å) and 2 Mg at 3.73 Å", "Mg": "4 Zn at 2.73 Å, 4 Ag at 3.01 Å and 4 La at 3.73 Å", "Ag1": "4 Zn at 2.73 Å, 4 Mg at 3.01 Å and 4 La at 3.73 Å", "Ag2": "5 Zn (1 at 2.62 and 4 at 2.64 Å) and 4 La at 3.26 Å", "Zn1 and Zn2": "4 Ag at 2.64 Å, 4 Zn at 3.01 Å and 4 La at 3.55 Å [distorted cuboctahedron]", "Zn3": "3 Ag (1 at 2.62 and 2 at 2.73 Å), 2 Mg at 2.73 Å and 4 La at 3.29 Å"}, "lowest_mixture_of_other_formulas": [{"formula": "LaZn4", "space_group": "Cmcm", "share_of_atoms": 0.5, "formation_energy_eV_per_atom": -0.372, "structure_is_from": "the Materials Project"}, {"formula": "LaMg2Ag4", "space_group": "I4/mmm", "share_of_atoms": 0.35, "formation_energy_eV_per_atom": -0.273, "structure_is_from": "OQMD"}, {"formula": "LaAg2", "space_group": "Imma", "share_of_atoms": 0.15, "formation_energy_eV_per_atom": -0.3, "structure_is_from": "the Materials Project"}], "energy_above_that_mixture_meV_per_atom": 73}, "notes_on_the_results": {"notes": ["No lower state came from starting with parallel or opposed spins."]}, "run_times": {"relaxation_and_ground_state": ["The learned potential PET-MAD, first guess at the structure, which DFT may not use (10 atoms): 14 s on 4 vCPUs (AMD EPYC).", "r²SCAN single point, 9 runs: from 9 s (10 atoms, 144 k-points, light settings) to 72 s (20 atoms, 72 k-points, spin-polarised, light settings) on 4 vCPUs (AMD EPYC), summing to 4.5 min.", "r²SCAN single point, 2 runs (20 atoms, 72 k-points, spin-polarised, light settings): 22 to 25 s each on 16 vCPUs (AMD EPYC).", "r²SCAN relaxation (10 atoms, 196 k-points, 6 steps): 16 s on 16 vCPUs (AMD EPYC).", "r²SCAN single point with band energies (10 atoms, 200 k-points, bands at 121 k-points): 14 s on 16 vCPUs (AMD EPYC).", "Together these used 40 vCPU-minutes."]}}